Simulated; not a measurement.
{"formula": "Y2Pt4In3Sn", "space_group": "P-4m2", "property": "relaxed structure and formation energy", "method": {"name": "r²SCAN", "program": "our DFT code", "known_error": "On alloys and other crystals with few anions or none in our tests, it missed measured formation enthalpies by 0.05 eV per atom and volumes by 1.5% on average. Its competing phases and elements may have used any of our builds. Put on one zero, their energies agreed within 0.13 meV per atom in nine of ten, but about one magnetic run in fifty ended in another state."}, "notes": ["The values with spin–orbit coupling rest on a further run, with no atom moved. All the others leave it out. In our tests on six compounds, our DFT code and VASP differed by 0.01 eV per atom on average in the coupling's effect on the formation energy.", "The hull is built from a list of measured and predicted phases of these elements, in the same method. Most of those were relaxed by a learned potential and then loosely by DFT, which in a few left the potential's cell as it was.", "In our tests the cohesive energies of 22 transition metals missed by 0.4 eV per atom on average, and a compound carries its elements' errors in proportion.", "The states at the Fermi level are averaged over about 0.1 eV.", "A label such as Pt1 counts that element's sites, in the structure's order.", "Our list of phases has no other structure of this formula, so none was compared.", "r²SCAN puts grey tin, the reference for Sn, about 0.1 eV per atom too far below white tin, the metal (against the real difference in Mehl et al., arXiv:2010.07168). So a metal's formation energy can be about 0.1 eV too high for each Sn atom, as our fit to measured intermetallics also finds, with a wide scatter. That changes its energy above the hull only where elemental Sn is a competing phase."], "caution": "Some of these results are doubtful; see the notes after them.", "values": {"formation_energy_eV_per_atom": -0.79, "energy_above_hull_meV_per_atom": 176, "cohesive_energy_eV_per_atom": 4.93, "band_gap_eV": 0.0, "states_at_fermi_level_per_eV_per_atom": 0.33, "unenhanced_sommerfeld_coefficient_mJ_per_K2_per_mol_of_atoms": 0.77, "density_g_per_cm3": 11.03, "volume_Å3_per_atom": 21.39, "magnetic_order": "none", "formation_energy_with_spin_orbit_eV_per_atom": -0.769, "band_gap_with_spin_orbit_eV": 0.0, "states_at_fermi_level_with_spin_orbit_per_eV_per_atom": 0.33, "dimensions_of_bonding": 3, "is_polar": false, "nearest_neighbours_Å": {"Pt–In": 2.6, "Pt–Sn": 2.75, "Y–Pt": 3.18}, "neighbours": {"Y": "8 Pt (4 at 3.18 and 4 at 3.78 Å), 6 In (4 at 3.35 and 2 at 3.54 Å) and 2 Sn at 3.54 Å", "Pt1 and Pt2": "4 In at 2.66 Å, 4 Pt at 2.99 Å and 4 Y at 3.78 Å", "Pt3": "3 In (1 at 2.60 and 2 at 2.75 Å), 2 Sn at 2.75 Å and 4 Y at 3.18 Å", "In1": "4 Pt at 2.75 Å, 4 Sn at 2.99 Å and 4 Y at 3.54 Å [distorted cuboctahedron]", "In2": "5 Pt (1 at 2.60 and 4 at 2.66 Å) and 4 Y at 3.35 Å", "Sn": "4 Pt at 2.75 Å, 4 In at 2.99 Å and 4 Y at 3.54 Å [distorted cuboctahedron]"}, "lowest_mixture_of_other_formulas": [{"formula": "YPt2In", "space_group": "P6_3/mmc", "share_of_atoms": 0.4, "formation_energy_eV_per_atom": -1.073, "structure_is_from": "the Materials Project"}, {"formula": "PtIn2", "space_group": "Fm-3m", "share_of_atoms": 0.3, "formation_energy_eV_per_atom": -0.608, "structure_is_from": "the Materials Project"}, {"formula": "YPtSn", "space_group": "P-62m", "share_of_atoms": 0.3, "formation_energy_eV_per_atom": -1.183, "structure_is_by_analogy": true}], "energy_above_that_mixture_meV_per_atom": 176}, "structure": {"cell": {"a": 4.23, "c": 11.953}, "sites": [["Y", "2g", 0, 0.5, 0.2623], ["Pt", "1a", 0, 0, 0], ["Pt", "1b", 0.5, 0.5, 0], ["Pt", "2g", 0, 0.5, 0.6474], ["In", "1c", 0.5, 0.5, 0.5], ["In", "2g", 0, 0.5, 0.8646], ["Sn", "1d", 0, 0, 0.5]], "relaxed_in": "r²SCAN", "before_relaxation": {"source": "a guess, made by putting other elements into a known structure and scaling its cell", "space_group": "P-4m2", "cell": {"a": 4.519, "c": 10.568}, "sites": [["Y", "2g", 0, 0.5, 0.256], ["Pt", "1a", 0, 0, 0], ["Pt", "1b", 0.5, 0.5, 0], ["Pt", "2g", 0, 0.5, 0.6247], ["In", "1c", 0.5, 0.5, 0.5], ["In", "2g", 0, 0.5, 0.8734], ["Sn", "1d", 0, 0, 0.5]]}}, "notes_on_the_results": {"notes": ["DFT reaches this structure both by itself and after a learned potential has taken the relaxation's first steps. No distortion of lower symmetry was looked for, except any that an order of spins or orbitals brings, so the crystal may be unstable against one.", "The crystal's relaxation moved far from the starting structure.", "The formation energy is relative to hcp Y (ferromagnetic in r²SCAN, unlike the real metal; the moments lower that metal by about 40 meV per Y atom), fcc Pt, tetragonal In and grey Sn.", "No lower state came from starting with parallel or opposed spins."]}, "run_times": {"relaxation_and_ground_state": ["The learned potential PET-MAD, first guess at the structure, which DFT may not use (10 atoms): 10 s on 4 vCPUs (AMD EPYC).", "Our DFT code, r²SCAN single point, 10 runs: from 9 s (10 atoms, 144 k-points, light settings) to 42 s (20 atoms, 72 k-points, spin-polarised, light settings) on 4 vCPUs, summing to 3.9 min.", "Our DFT code, r²SCAN single point, 2 runs (20 atoms, 72 k-points, spin-polarised, light settings): 24 s each on 16 vCPUs (AMD EPYC).", "Our DFT code, r²SCAN relaxation, 2 runs (10 atoms, 196 k-points): 6 s (2 steps) and 27 s (11 steps) on 16 vCPUs.", "Our DFT code, r²SCAN relaxation, 2 runs (10 atoms): 18 s (100 k-points, 4 steps) and 33 s (72 k-points, 9 steps) on 4 vCPUs.", "Our DFT code, r²SCAN single point with band energies (10 atoms, 196 k-points, bands at 121 k-points): 16 s on 16 vCPUs (Intel Xeon).", "Our DFT code, r²SCAN single point with density of states (10 atoms, 147 k-points, 1,176-point k-mesh for the density of states): 13 s on 16 vCPUs (Intel Xeon).", "Our DFT code, r²SCAN+SOC single point with density of states (10 atoms, 147 k-points, 1,176-point k-mesh for the density of states): 37 s on 16 vCPUs (AMD EPYC).", "Together these used 59 vCPU-minutes."]}}